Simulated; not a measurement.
{"material": "amorphous Si₄₁Mg₃₁Al₂₈ oxide", "nominal_atomic_percent": {"Al": 10.98, "Mg": 12.16, "O": 60.78, "Si": 16.08}, "how_its_cells_were_made": "The learned potential PET-MAD-S 1.6 cooled 6 melts of about 100 atoms (starting temperature 3700 to 4200 K) at 80 to 92 K/ps, with its pressure corrected to DFT's, to 45% of their starting temperature, and then to 300 K in a few ps. VASP, in r²SCAN+rVV10 without spin, then relaxed each glass's atoms and volume at 0 K. Springs kept the hot anions from pairing. So fast a quench leaves more disorder than a real glass has, and the composition may really crystallise or unmix.", "cell": "Number 5 of 6. One cell's values scatter about the glass's.", "atoms_in_the_cell": {"Al": 10, "Mg": 12, "O": 59, "Si": 16}, "structure": {"method": "A learned potential's quench, last relaxed in r²SCAN+rVV10 by our DFT code.", "cubic_cell_side_angstrom": 10.702, "positions_angstrom": {"Al": [[0.54, 8.64, 3.67], [4.9, 8.98, 8.23], [1.92, 6.77, 8.34], [10.07, 9.79, 6.56], [2.54, 4.12, 9.46], [4.18, 4.51, 5.39], [9.74, 4.29, 4.8], [6.74, 5.89, 4.4], [5.35, 3.55, 10.09], [8.11, 0.11, 1.41]], "Mg": [[8.9, 8.19, 9.73], [4.08, 1.07, 8.76], [10.18, 2.93, 1.66], [5.43, 0.05, 5.97], [8.84, 5.95, 2.58], [2.02, 0.32, 1.79], [7.42, 5.97, 9.57], [1.61, 4.01, 4.29], [8.34, 9.51, 4.22], [4.44, 4.09, 2.41], [5.18, 0.82, 2.7], [10.64, 1.08, 4.32]], "O": [[4.29, 0.56, 4.51], [1.99, 0.42, 9.2], [1.74, 7.76, 4.47], [1.94, 6.92, 1.33], [3.64, 10.07, 7.56], [1.25, 3.01, 9.26], [0.96, 9.27, 1.96], [6.75, 2.29, 2.95], [3.86, 2.25, 2.67], [9.14, 5.19, 9.82], [6.16, 9.22, 7.02], [5.68, 5.12, 9.33], [3.1, 4.71, 0.35], [3.17, 5.41, 8.34], [1.12, 5.62, 9.4], [0.35, 5.5, 4.71], [6.71, 7.04, 5.7], [8.23, 2.56, 5.06], [1.8, 1.03, 3.7], [2.15, 8.41, 8.91], [10.33, 9.74, 4.6], [5.58, 1.32, 7.44], [7.87, 9.16, 2.31], [10.12, 3.55, 6.36], [0.85, 1.54, 0.75], [5.95, 3.72, 1.06], [2.54, 4.73, 2.79], [8.95, 10.03, 0.03], [6.99, 6.78, 2.84], [3.84, 10.46, 1.42], [1.06, 6.9, 6.88], [8.34, 1.88, 0.94], [8.5, 4.18, 1.82], [3.88, 2.91, 9.4], [7.72, 7.42, 8.26], [5.31, 4.86, 4.07], [7.74, 7.26, 0.39], [5.52, 8.39, 1.2], [8.36, 5.23, 4.36], [6.45, 2.31, 9.68], [3.18, 2.99, 5.08], [1.1, 9.95, 6.88], [0.42, 4.85, 1.02], [9.74, 9.47, 8.39], [6.31, 0.17, 1.19], [5.0, 9.92, 9.74], [10.3, 7.38, 2.65], [8.88, 0.73, 3.13], [5.15, 4.82, 6.79], [2.77, 5.5, 5.43], [8.58, 8.82, 6.09], [10.14, 1.26, 9.22], [10.47, 7.32, 0.03], [6.91, 0.22, 4.62], [7.98, 2.62, 7.61], [10.58, 3.1, 3.67], [9.7, 0.88, 6.27], [4.78, 7.28, 8.15], [7.7, 0.3, 8.65]], "Si": [[3.24, 1.69, 4.08], [9.08, 2.35, 6.5], [9.15, 0.0, 9.26], [2.09, 9.81, 8.1], [0.91, 1.57, 9.81], [6.89, 1.66, 8.31], [7.69, 1.48, 4.01], [7.39, 3.06, 1.57], [0.58, 7.78, 1.39], [1.48, 6.47, 5.39], [5.11, 9.87, 0.65], [2.04, 5.3, 1.4], [10.53, 5.64, 10.33], [7.32, 8.05, 6.8], [7.0, 7.91, 1.67], [4.77, 5.68, 8.07]]}}, "density": {"method": "The volume that VASP's r²SCAN+rVV10 gave after the learned potential's quench.", "known_error": "It was 4% from the measured density (root mean square) in 45 oxide glasses and dense films.", "g_per_cm3": 2.65}, "thermal_conductivity": {"method": "Calculated by the harmonic theory of Allen and Feldman, in r²SCAN+rVV10 without spin, by our plane-wave PAW DFT code. That relaxed the cell's atoms again at its volume, to 0.003 eV/Å, and found its force constants by perturbation theory, at 500 eV and Γ. They were interpolated to 4×4×4 wavevectors, with the long-ranged forces of the Born charges. A mode's diffusivity sums its couplings to the others by the heat flux, and we gave that sum's delta function a Gaussian's standard deviation of 1.5 meV, which is four spacings of the lower half of the modes. The modes have Bose–Einstein statistics, and the structure is frozen at every temperature. Anharmonicity, the long free paths of sound waves, any electrons' heat and a film's interfaces are left out.", "known_error": "It usually reads low, and it failed its check on films. For about 55 bulk oxide glasses at room temperature, it gave a median 0.8 of the measured value, and 0.65 to 1.1 for eight in ten. About a quarter of those were measured as diffusivities, which we multiplied by our own heat capacities. For 19 oxide and nitride films the median was 0.8 too, but that range was 0.5 to 1.6, and it predicted the changes between one laboratory's films no better than assuming none. In–Zn and In–Ga–Zn oxides read 0.45 to 0.75, and no oxide of Hf or Zr could be checked. Other temperatures are nearly unchecked, and the cold values can be much lower still, as Si₃N₄'s was at 100 K.", "at_300_k_w_per_m_k": 1.08, "along_x_y_and_z_at_300_k_w_per_m_k": [1.09, 1.04, 1.1], "by_temperature_w_per_m_k": {"100 K": 0.494, "150 K": 0.724, "200 K": 0.884, "250 K": 0.996, "300 K": 1.08, "400 K": 1.18, "500 K": 1.24, "600 K": 1.28}}, "dielectric_response": {"method": "Perturbation theory in r²SCAN+rVV10 by our DFT code, on a shifted 2×2×2 mesh, with the ions' part from the harmonic modes at Γ. One soft mode can dominate that part in a cell.", "known_error": "These weren't themselves checked against measurements. In 356 oxide cells both constants were a median 2% above those of a method in VASP, whose static constant erred by about 25% against measured oxides. That one was 1.6 to 1.8 times too high for five of nine films with much La or Zr, and only 0.4 to 0.6 of the four highest measured constants, those of Nb₂O₅, SrTa₂O₆, LaLuO₃ and a bismuth borate.", "electronic_dielectric_constant": 2.46, "static_dielectric_constant": 6.23, "mean_born_charges_e": {"Al": 2.72, "Mg": 2.01, "O": -1.68, "Si": 3.01}}, "run_times": ["r²SCAN+rVV10 relaxation, perturbation theory with a field and Allen–Feldman sums in our DFT code (97 atoms): 405 s on 16 vCPUs (AMD EPYC)."]}